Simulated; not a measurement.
{"formula": "Sc2CS", "space_group": "R-3m", "property": "Bader charges", "method": {"name": "r²SCAN, with Bader's analysis of the density", "program": "our DFT code", "known_error": "In our tests on over 100 crystals, our DFT code's and VASP's mean charges of an element differed by 0.01 e in the median, and by about 0.3 e at most, in perchlorates, where our DFT code's match a calculation with all the electrons."}, "notes": ["A Bader charge is not an oxidation state: in a salt it's usually smaller, and in an alloy it also counts how the atoms share the space.", "Our own script averages the atoms' charges, and gives any maximum of the density on a bond between two like atoms of a non-metal or metalloid to those atoms.", "Electrons between the atoms, as in an electride, count as an atom's unless the density has a maximum there."], "caution": "The crystal's structure or ground state is in some doubt; see the notes after the results.", "values": {"mean_charges_e": {"Sc": 1.78, "C": -2.15, "S": -1.4}, "mean_basin_volumes_Å3": {"Sc": 9.8, "C": 18.1, "S": 23.4}}, "structure": {"cell": {"a": 3.452, "c": 17.735}, "sites": [["Sc", "6c", 0, 0, 0.2643], ["C", "3a", 0, 0, 0], ["S", "3b", 0, 0, 0.5]], "relaxed_in": "r²SCAN", "starting_structure": "a calculated one from the Alexandria database"}, "ground_state": {"method": "r²SCAN", "program": "our DFT code", "energy_above_hull_meV_per_atom": 0, "magnetic_order": "none"}, "notes_on_the_results": {"notes": ["The remaining notes are on the crystal's structure and ground state.", "The ground state's bands, in r²SCAN, touch or overlap only slightly, and that functional can close a real gap."]}, "run_times": {"this_property": ["Our DFT code, r²SCAN single point with Bader charges (4 atoms, 4,000 k-points): 13 s on 4 vCPUs (AMD EPYC)."]}}